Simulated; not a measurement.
{"material": "amorphous Si₅₄N₃₆H₁₀ at 2.268 g/cm³", "family": "covalent amorphous films", "design": {"base": "Si", "second": "H", "second_percent": 10, "third": "N", "third_percent": 36, "fourth": null, "fourth_percent": 0, "packing": 85}, "nominal_atomic_percent": {"H": 10.0, "N": 36.0, "Si": 54.0}, "method": "Learned potentials (NEPs) cooled 6 melts of about 108 atoms (starting temperature 3500 to 3900 K) at 7.7 to 34 K/ps, at the design's density. Of several coolings of each, the amorphous one of lowest energy was annealed by the learned potential PET-MAD. The amorphous ones were 6 from NEP89. r²SCAN+rVV10 then relaxed each glass's atoms at 0 K. Springs hindered gas molecules from forming while it was hot, and where there is Si they also hinder any O from bonding to C or H. The density is an input. So fast a quench leaves far more dangling bonds than a real film has, and the composition may really crystallise or unmix. VASP then calculated the cells in r²SCAN+rVV10 at one k-point, without spin. A cell counts as relaxed if no force is over 0.15 eV/Å. A learned potential proposes how the ions follow a strain or a field, and directions in which it slides are pinned. That can leave one cell's modulus a fifth too high. The moduli are Voigt's averages, an upper bound. Neighbours are counted within 0.4 Å of the sum of their covalent radii but not across four-membered rings, and their means are over the atoms other than hydrogen. The mean bond length averages each kind of bond's median, and leaves out bonds to hydrogen. The formation energy is from the elements' crystals and molecules, whose runs had their own cutoff and k-meshes, with no correction. The electrons' responses are plain r²SCAN's. The spectrum is of independent electrons on a finer mesh, with the empty bands raised by HSE06's shift. The index is at 633 nm, from ε∞ in a finite field, with that spectrum's dispersion. A defect's absorption can pull a cell's index below √ε∞.", "check_against_measurements": {"summary": "Against measurements on deposited films, at their measured densities, this method's mean error, and its root-mean-square error in a change, were: Young's modulus 15% high and 31% (9 cases, and 4 with no value); index 31% high and 76% (10 cases, and 7 with no value); dielectric constant κ 4% low and 23% (13 cases, and 1 with no value). Over amorphous materials of all sorts, they were 1% high and 2% for 50 bond lengths, and 1% high and 13% for 53 coordination numbers. The index did no better than predicting no change. No formation energy or thermal conductivity was compared.", "properties": {"Young's modulus": {"bar": "missed, with an error in a change of 31%, against a bar of 22% and 143% for predicting no change", "least_change_taken_as_resolved": "37%"}, "dielectric constant κ": {"bar": "missed, with an error in a change of 23%, against a bar of 15% and 40% for predicting no change", "least_change_taken_as_resolved": "27%"}, "mean bond length": {"bar": "missed, with an error in a change of 2.7% among films, against a bar of 2% and 22% for predicting no change", "least_change_taken_as_resolved": "4%"}, "mean coordination number": {"bar": "missed, with an error in a change of 13% (15% among films), against a bar of 10% and 69% for predicting no change", "least_change_taken_as_resolved": "17%"}}, "failed": {"refractive index": "an error in a change of 76%, against a bar of 3.5% and 18% for predicting no change"}}, "density_g_per_cm3": {"mean": 2.268, "standard_error": 0.0, "cells": 6}, "youngs_modulus_gpa": {"mean": 130.12, "standard_error": 2.772, "cells": 6}, "refractive_index": {"mean": 2.806, "standard_error": 0.049, "cells": 3}, "static_dielectric_constant": {"mean": 10.107, "standard_error": 0.611, "cells": 3}, "mean_coordination": {"mean": 3.573, "standard_error": 0.021, "cells": 6}, "mean_bond_length_angstrom": {"mean": 1.96, "standard_error": 0.002, "cells": 6}, "formation_energy_ev_per_atom": {"mean": -0.532, "standard_error": 0.011, "cells": 6}, "pressure_gpa": {"mean": -4.134, "standard_error": 0.564, "cells": 6}, "reuss_lower_bound_on_youngs_modulus_gpa": 124.313, "neighbours": {"H": {"N": {"number": 0.169, "median_distance_angstrom": 1.018}, "Si": {"number": 0.831, "median_distance_angstrom": 1.487}}, "N": {"H": {"number": 0.047, "median_distance_angstrom": 1.018}, "Si": {"number": 2.97, "median_distance_angstrom": 1.76}}, "Si": {"H": {"number": 0.154, "median_distance_angstrom": 1.487}, "N": {"number": 1.977, "median_distance_angstrom": 1.76}, "Si": {"number": 1.811, "median_distance_angstrom": 2.397}}}, "notes_on_the_results": {"remarks": ["Cell 1 gave no response to a field. Its ε∞ was very uneven or far too large, as a level in the gap can make it, and is left out.", "HSE06's highest filled and lowest empty levels at Γ, which may be a defect's, lie 1.11, 1.20, 1.08, 1.43 eV apart in the cells. It puts the six levels on each side of the gap 0.49 eV further apart, on average, than r²SCAN does.", "The cells' own indices are 2.767, 2.901, 2.749.", "These cells' mean spectrum absorbs at the index's wavelength (α is about 40,000 cm⁻¹), so that figure is the real part."]}, "run_times": ["melt and quenches on learned NEPs in LAMMPS, and an anneal on PET-MAD-S 1.6, 6 runs (105 to 109 atoms): 4,691 to 6,679 s each on 4 vCPUs (AMD EPYC).", "r²SCAN+rVV10 relaxation in VASP, 6 runs (105 to 109 atoms): 409 to 1,550 s each on 16 vCPUs (AMD EPYC, Intel Xeon).", "r²SCAN response to a field in VASP, 4 runs (108 to 109 atoms): 1,002 to 2,530 s each on 16 vCPUs (AMD EPYC, Intel Xeon).", "r²SCAN response to a field in VASP (again, by damped steps, as the Born charges had missed their sum rule), 3 runs (108 to 109 atoms): 2,239 to 5,019 s each on 16 vCPUs (AMD EPYC, Intel Xeon).", "r²SCAN+rVV10 force constants in VASP, 4 runs (108 to 109 atoms): 698 to 1,229 s each on 16 vCPUs (AMD EPYC, Intel Xeon).", "r²SCAN+rVV10 elastic constants in VASP, 6 runs (105 to 109 atoms): 845 to 1,947 s each on 16 vCPUs (AMD EPYC, Intel Xeon).", "HSE06 levels in VASP, 4 runs (108 to 109 atoms): 115 to 173 s each on 16 vCPUs (AMD EPYC, Intel Xeon).", "r²SCAN optical spectrum in VASP, 4 runs (108 to 109 atoms): 595 to 924 s each on 16 vCPUs (AMD EPYC, Intel Xeon)."]}